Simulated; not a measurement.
{"property": "hyperfine couplings of a paramagnetic defect, as ESR and ENDOR would see them", "host": "SiGe, ordered as zinc blende (the real alloy is random)", "formula": "SiGe", "defect": "Co on a site of Si", "symbol": "Co_Si", "charge": -2, "spin_S": "3/2", "method": "Every coupling is calculated by DFT, and not measured, in the plane-wave PAW program VASP 6.6.1 (a patched build), with the tensors as in Szász, Hornos, Marsman and Gali (Phys. Rev. B 88, 075202). Each is under its method's name: the screened hybrid HSE06; DD-PBE0, an unscreened hybrid with a share of 1/ε∞ = 0.081 of exact exchange (with ε∞ from HSE06 in our DFT code); the meta-GGA r²SCAN; or the GGA PBEsol. With less exact exchange a trapped carrier tends to spread further. The cell has 216 sites, on r²SCAN's lattice from our DFT code, with the Γ point alone, a cutoff of 400 eV and the PAW files Co_pv, Ge_GW and Si_GW. The starting structure and the spin came from an earlier search over sites, shapes and spins, in r²SCAN and HSE06 in our DFT code. HSE06 relaxed it at that spin, aiming at forces under 0.05 eV/Å. Each method was then made self-consistent at that one structure and spin, from HSE06's orbitals. To show the one k-point's error, which is probably smaller in the hybrids, PBEsol was also run on a 2×2×2 Monkhorst–Pack mesh. The contact term includes VASP's perturbative term for the core's polarisation at Co, which VASP finds with a GGA's potential in every method. It leaves out the frozen core's polarisation at Ge and Si. No quadrupole coupling is given for Ge, as the field gradient there depends too much on the PAW file or on spin–orbit coupling. No zero-field splitting is given, since this method can't give one for spins on heavier atoms or on separate anions. The calculation is scalar-relativistic, with no spin–orbit coupling, and so has no g shift and no orbital term. It has no vibrations either. Nuclear spins, moments and abundances are from EasySpin's table, after Stone (IAEA INDC(NDS)-0658 and 0650).", "lab_check": "For transition-metal guests' own nuclei, the method missed its check against 28 measured couplings: HSE06's median error in a coupling's size was 39%, with 8 within 30%. DD-PBE0's was 39%, r²SCAN's 51% and PBEsol's 48%. Even the 16 d³ and d⁵ ions of V to Fe, which have little orbital moment, were all too small in size in HSE06, by 30 to 57%. The 5 d⁷ and d⁸ ions of Co, Ni and Cu, whose orbital term is left out, were all too large, by 15 to 216%. For nuclei other than transition-metal guests' own, the method passed its check against 73 measured couplings of 45 centres: HSE06's median error in a coupling's size was 7%, with 65 within 30%. DD-PBE0's was 7%, r²SCAN's 10% and PBEsol's 19%. HSE06's median error in 16 measured quadrupole couplings' sizes was 8%, and 58 of 71 centres had the point group of their source's model. Signs weren't checked, and many of the measured values were read from abstracts or from others' tables. Another 8 measured centres have no finished calculation.", "known_error": "In tests in HSE06 on a few centres, the largest coupling of the atom with the most spin changed by up to 7% in a cell twice as large (5 centres, in SiC, AlN, Si₃N₄ and HfO₂), by up to 3% with a higher cutoff and finer grids (9 centres), and by under 1% when relaxed further (10). In the first two of those tests, weaker couplings changed by up to 11% and 6%. All of those were at the Γ point. For five more centres in smaller cells of InGaZnO₄, In₂O₃ and ZnO, three of them at a mean-value point, the higher cutoff and finer grids changed none by over 4%. In narrower gaps the spin reaches further, and the errors are larger: for Se⁺ in Si, in PBEsol, 512 sites on a mesh changed the nearest Si's coupling by about 20%, and a weaker one by over a factor of two. Each PAW file was tested on a few small radicals or free ions, against all-electron X2C in PySCF in the same functional, with the coupling's operator by our own code. Each isotope below has VASP's error in a for the worst test with s-like spin, and for the worst with pure p or d spin, whose a comes from polarisation alone, where there was such a test. Those errors are percentages of the all-electron HSE06 value, and a positive one lies on the side away from zero. With p or d spin, much of r²SCAN's and PBEsol's difference from HSE06 in a is this error in the core's treatment, so b and the atoms' spins compare the functionals more fairly. The field gradients weren't tested in that way. Quadrupole couplings of B, Zn, Ga, Ge and In may be somewhat off. Searching 47 defects again, with three times the random moves, found a state that was over 0.1 eV lower at 5 of their 154 stable charges (3%), all in oxides.", "definitions": "Couplings are for H = S·A·I, with the state's whole spin S, and include the sign of the isotope's magnetic moment. The isotropic part a is the contact term. The axial part b is half of the dipolar principal value of largest size, so an axial tensor has a + 2b along its axis and a − b across it. At g = 2, 28.0 MHz splits a line by 1 mT. Vzz is the electric field gradient's principal value of largest size, and η is |Vxx − Vyy|/|Vzz|. In the methods other than HSE06, b and Vzz are from the principal values whose axes lie nearest to HSE06's. An atom's spin is the net spin, in electrons, of all the space that is nearer to it than to any other atom, so a vacancy's is shared among its neighbours. The parts by angular momentum are those within its PAW sphere, which misses much of a diffuse orbital and can take in some of a neighbour's. Places are in Å from the defect's middle. They and the axes are in the Cartesian frame of the primitive cell below. A small v is a vacancy.", "notes": ["Spin lies in the d shell of Co. Except in high-spin d⁵ and octahedral d³, the missing orbital term can change its couplings by up to a factor of three, or even their sign."], "structure_in_HSE06": {"in_words": "One Co lies on a 4-fold site of Si, with 4 Ge at 2.36 Å.", "atoms_as_element_x_y_z_spin": ["Co 0.00 0.00 0.00 2.46", "Ge -1.36 -1.37 -1.36 0.03", "Ge 1.37 1.36 -1.36 0.03", "Ge -1.36 1.36 1.37 0.03", "Ge 1.37 -1.37 1.36 0.03"]}, "spin_on_all_atoms_by_element": {"HSE06": {"Co": 2.46, "Ge": 0.28, "Si": 0.27}, "DD-PBE0": {"Co": 2.1, "Ge": 0.5, "Si": 0.4}, "r²SCAN": {"Co": 2.18, "Ge": 0.45, "Si": 0.37}, "PBEsol": {"Co": 1.76, "Ge": 0.67, "Si": 0.57}, "PBEsol on the mesh": {"Co": 1.83, "Ge": 0.63, "Si": 0.55}}, "isotopes": {"⁵⁹Co": {"I": "7/2", "γ/2π_MHz/T": 10.077, "Q_barn": 0.42, "natural_abundance_percent": 100.0, "tests_on_radicals": {"with pure d spin": {"all_electron_a_in_HSE06_MHz": -307, "VASP's_error_percent": {"HSE06": 6, "r²SCAN": 34, "PBEsol": 7}}}}, "²⁹Si": {"I": "1/2", "γ/2π_MHz/T": -8.465, "natural_abundance_percent": 4.6832, "tests_on_radicals": {"with s-like spin": {"all_electron_a_in_HSE06_MHz": -416, "VASP's_error_percent": {"HSE06": 1, "r²SCAN": -5, "PBEsol": 2}}, "with pure p spin": {"all_electron_a_in_HSE06_MHz": -145, "VASP's_error_percent": {"HSE06": 3, "r²SCAN": -15, "PBEsol": 8}}, "VASP's_error_in_b_in_HSE06_percent": -1}}, "⁷³Ge": {"I": "9/2", "γ/2π_MHz/T": -1.49, "Q_barn": -0.19, "natural_abundance_percent": 7.73, "tests_on_radicals": {"with s-like spin": {"all_electron_a_in_HSE06_MHz": -209, "VASP's_error_percent": {"HSE06": 1, "r²SCAN": -2, "PBEsol": 1}}, "with pure p spin": {"all_electron_a_in_HSE06_MHz": -60.2, "VASP's_error_percent": {"HSE06": -3, "r²SCAN": -14, "PBEsol": 0}}, "VASP's_error_in_b_in_HSE06_percent": 1}}}, "about_the_shells": "No symmetry was imposed on the runs. The approximate point group has those of the crystal's operations that keep the nearby atoms within 0.07 Å (0.2 Å in a flexible network, if its bonds match), and the main spins and their couplings within 15%, in HSE06 or on a mesh if one was run. Spins and tensors are averaged over it, since the supercell and its k-point often have less symmetry than the defect. Where they split like nuclei by more than that, the group found is too low. A shell is the nuclei of one element that lie about as far from the defect's middle and whose principal values match within about 5% of the largest, by symmetry or by chance. Its values are their mean, and its place, neighbours and axis are those of one of them. Only the defect's own atoms, those with the most spin and the most strongly coupled are given, and none that lies nearly as close to the defect's image in the next cell. The values are for one frozen structure, whose spin can be gathered on fewer atoms than ESR finds. A real centre that hops or tunnels between like distortions shows their average, and one on another of the host's sites may differ.", "approximate_point_group": "Td", "shells": [{"nucleus": "⁵⁹Co", "count": 1, "role": "the defect's own and the one with the most spin in HSE06", "place_Å": "0.00 0.00 0.00", "neighbours": "4 Ge at 2.36 Å", "spin_on_each_atom": {"HSE06": 2.461, "DD-PBE0": 2.104, "r²SCAN": 2.182, "PBEsol": 1.758, "PBEsol on the mesh": 1.826}, "spin_in_its_sphere_in_HSE06": {"s": 0.017, "p": 0.091, "d": 2.196}, "isotropic_a_MHz": {"HSE06": -62.2, "DD-PBE0": -47.5, "r²SCAN": -37.1, "PBEsol": -30.6, "PBEsol on the mesh": -32.7}, "core's_part_of_a_in_HSE06_MHz": -189, "axial_b_MHz": {"HSE06": 0.0, "DD-PBE0": 0.0, "r²SCAN": 0.0, "PBEsol": 0.0, "PBEsol on the mesh": 0.0}, "principal_values_in_HSE06_MHz": [-62.2, -62.2, -62.2], "quadrupole_coupling_eQVzz/h_MHz": {"HSE06": 0.0, "DD-PBE0": 0.0, "r²SCAN": 0.0, "PBEsol": 0.0, "PBEsol on the mesh": 0.0}}, {"nucleus": "²⁹Si", "count": 12, "caution": "Some of these results are doubtful; see the notes after them.", "place_Å": "2.77 -2.77 0.04", "from_the_nearest_atom_with_the_most_spin_Å": 3.92, "neighbours": "4 Ge at 2.39 to 2.41 Å", "spin_on_each_atom": {"HSE06": 0.016, "DD-PBE0": 0.023, "r²SCAN": 0.021, "PBEsol": 0.026, "PBEsol on the mesh": 0.027}, "spin_in_its_sphere_in_HSE06": {"s": 0.002, "p": 0.003, "d": 0.001}, "isotropic_a_MHz": {"HSE06": -5.58, "DD-PBE0": -6.32, "r²SCAN": -6.42, "PBEsol": -5.15, "PBEsol on the mesh": -8.8}, "axial_b_MHz": {"HSE06": -0.54, "DD-PBE0": -0.75, "r²SCAN": -0.73, "PBEsol": -0.79, "PBEsol on the mesh": -0.74}, "principal_values_in_HSE06_MHz": [-6.66, -5.04, -5.03], "axis_of_b_in_HSE06": "-0.56 0.56 0.60", "notes_on_the_results": {"caution": ["Between the one k-point and the mesh, PBEsol differs by over a third in this shell's largest hyperfine coupling, so every method is rough there."]}}, {"nucleus": "⁷³Ge", "count": 4, "place_Å": "1.37 1.36 -1.36", "from_the_nearest_atom_with_the_most_spin_Å": 2.36, "neighbours": "1 Co at 2.36 Å and 3 Si at 2.39 Å", "spin_on_each_atom": {"HSE06": 0.033, "DD-PBE0": 0.07, "r²SCAN": 0.061, "PBEsol": 0.093, "PBEsol on the mesh": 0.08}, "spin_in_its_sphere_in_HSE06": {"s": 0.003, "p": -0.007, "d": 0.005}, "isotropic_a_MHz": {"HSE06": -5.72, "DD-PBE0": -9.41, "r²SCAN": -9.23, "PBEsol": -8.27, "PBEsol on the mesh": -10.4}, "axial_b_MHz": {"HSE06": -0.12, "DD-PBE0": -0.74, "r²SCAN": -0.63, "PBEsol": -1.21, "PBEsol on the mesh": -0.86}, "principal_values_in_HSE06_MHz": [-5.97, -5.6, -5.6], "axis_of_b_in_HSE06": "0.58 0.58 -0.58"}, {"nucleus": "⁷³Ge", "count": 12, "place_Å": "-4.17 4.17 1.38", "from_the_nearest_atom_with_the_most_spin_Å": 6.05, "neighbours": "4 Si at 2.39 to 2.41 Å", "spin_on_each_atom": {"HSE06": 0.01, "DD-PBE0": 0.014, "r²SCAN": 0.013, "PBEsol": 0.017, "PBEsol on the mesh": 0.017}, "spin_in_its_sphere_in_HSE06": {"s": 0.002, "p": 0.004}, "isotropic_a_MHz": {"HSE06": -1.99, "DD-PBE0": -2.71, "r²SCAN": -2.78, "PBEsol": -4.26, "PBEsol on the mesh": -4.26}, "axial_b_MHz": {"HSE06": -0.18, "DD-PBE0": -0.27, "r²SCAN": -0.26, "PBEsol": -0.31, "PBEsol on the mesh": -0.26}, "principal_values_in_HSE06_MHz": [-2.35, -1.83, -1.8], "axis_of_b_in_HSE06": "0.59 -0.59 -0.55"}, {"nucleus": "²⁹Si", "count": 12, "place_Å": "5.56 -5.56 0.00", "from_the_nearest_atom_with_the_most_spin_Å": 7.86, "neighbours": "4 Ge at 2.39 to 2.40 Å", "spin_on_each_atom": {"HSE06": 0.005, "DD-PBE0": 0.007, "r²SCAN": 0.007, "PBEsol": 0.012, "PBEsol on the mesh": 0.011}, "spin_in_its_sphere_in_HSE06": {"s": 0.001, "p": 0.002}, "isotropic_a_MHz": {"HSE06": -1.49, "DD-PBE0": -2.06, "r²SCAN": -2.39, "PBEsol": -2.77, "PBEsol on the mesh": -4.3}, "axial_b_MHz": {"HSE06": -0.22, "DD-PBE0": -0.34, "r²SCAN": -0.33, "PBEsol": -0.54, "PBEsol on the mesh": -0.32}, "principal_values_in_HSE06_MHz": [-1.92, -1.29, -1.25], "axis_of_b_in_HSE06": "0.65 -0.65 -0.40"}, {"nucleus": "²⁹Si", "count": 6, "place_Å": "0.00 5.53 0.00", "from_the_nearest_atom_with_the_most_spin_Å": 5.53, "neighbours": "4 Ge at 2.40 to 2.41 Å", "spin_on_each_atom": {"HSE06": 0.001, "DD-PBE0": 0.001, "r²SCAN": 0.001, "PBEsol": 0.002, "PBEsol on the mesh": 0.002}, "isotropic_a_MHz": {"HSE06": -0.43, "DD-PBE0": -0.66, "r²SCAN": -0.65, "PBEsol": -0.89, "PBEsol on the mesh": -0.78}, "axial_b_MHz": {"HSE06": -0.09, "DD-PBE0": -0.08, "r²SCAN": -0.08, "PBEsol": -0.04, "PBEsol on the mesh": -0.07}, "principal_values_in_HSE06_MHz": [-0.61, -0.36, -0.32], "axis_of_b_in_HSE06": "0.00 1.00 0.00"}], "agreement_between_methods": {"about": "Each is against HSE06. The overlap is 1 − Σ|s − s′|/Σ(|s| + |s′|) over all atoms, and is 1 where their spins are the same. The counts and the mean are over the shells above that have a principal value of 5 MHz or more in HSE06, and the mean is of the changes' sizes, in the principal value whose axis lies nearest to that of HSE06's largest.", "DD-PBE0": {"overlap_of_the_atoms'_spins": 0.88, "shells_with_the_same_sign_of_a": "3 of 3", "same_strongest_shell": true, "mean_change_in_the_largest_principal_value_percent": 41}, "r²SCAN": {"overlap_of_the_atoms'_spins": 0.9, "shells_with_the_same_sign_of_a": "3 of 3", "same_strongest_shell": true, "mean_change_in_the_largest_principal_value_percent": 45}, "PBEsol": {"overlap_of_the_atoms'_spins": 0.77, "shells_with_the_same_sign_of_a": "3 of 3", "same_strongest_shell": true, "mean_change_in_the_largest_principal_value_percent": 44}}, "host_crystal": {"space_group": "F-43m", "primitive_cell_Å": ["2.7734 -2.7734 0.0000", "-2.7734 0.0000 -2.7734", "2.7734 2.7734 0.0000"], "supercell_matrix": [[3, 6, 3], [3, 0, 3], [3, 0, -3]], "nearest_image_Å": 16.6}, "run_times": ["a rough start in PBEsol or PBEsol+U, an HSE06 relaxation, and the couplings in HSE06 and then in the three other methods, and in PBEsol on a mesh, in VASP (216 atoms): 24,288 s on 32 vCPUs (AMD EPYC)."]}